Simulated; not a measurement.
{"step": "C2H5* → CH3CH* + H*", "face": "RuAl(110)", "about": "Part of a network of reactions for the thermal atomic layer deposition of RuAl on itself. The slab was cut from the crystal at rev-vdW-DF2's lattice (a = 2.993 Å), and is 6.3 Å thick, with its lowest 50% of atoms held and Al and Ru outermost. In rev-vdW-DF2 its surface energy is 42% above that of the lowest face that was tried, (100), at chemical potentials midway between those of the film's equilibria with its two neighbouring solids. In rev-vdW-DF2's tests of this slab with Cl, CO and an adatom, a finer k-mesh than the energies' moved an energy of adsorption by up to 0.007 eV (0.4%), a wider cell (where the site was the same) by 0.01 eV (0.6%), and more held layers by 0.05 eV (2.7%), where the percentages are of those energies' mean size. The clean slab has no moment in rev-vdW-DF2, but r²SCAN+rVV10 has a magnetic state that is 1 meV an atom lower, which isn't used.", "method": "Plane-wave PAW DFT in our DFT code. rev-vdW-DF2 made the structures and vibrations, from starts that learned potentials proposed, and r²SCAN+rVV10, optB88-vdW and RPBE are single points on those structures. optB88-vdW is close kin to rev-vdW-DF2, so their agreement shows little, and RPBE has no dispersion, so it binds large fragments too weakly. A star marks what is adsorbed. Each fragment is alone in its cell on a clean face, where a film that grows is crowded and rough. Energies are electronic, with no zero-point energy unless they say so. The slab is Al32Ru32, with its lowest 32 atoms held, in a cell of 1.01 nm² by 22.5 Å, with a dipole correction. Its k-mesh is 2×2 shifted for structures and 3×3 for energies, which are extrapolated from a Gaussian smearing of 0.2 eV. Each energy had a search for lower electronic states. rev-vdW-DF2's also tested for a magnet, and the other methods have spin only where it found one. Wavenumbers are with the slab held still, so by the reduced mass the stretch of a bond to one of its atoms is too low, by up to about half where that atom is much the lighter. Reactants and products are each at their lowest found, and apart, from runs that aren't among those timed here. Atoms count as bonded within 1.22 times the sum of their covalent radii plus 0.1 Å, and hollows of different stacking aren't told apart.", "search": "The learned potential PET-MAD began 18 scans and 40 guesses with the bonds half made, and refined the lowest, which it also tried at 24 other places. Another learned potential climbed from 32 copies of the lowest tops. DFT tried 3 of the lowest paths, and a lower one may exist. Moves between sites and conformers are taken to be faster than the step. One calculator jumped between all these structures, which is the likely cause of any warning on its trajectory's energy.", "known_errors": ["Against 15 barriers of small molecules on Ru, Rh, Ir and NiAl, derived from measurements (three are those of functionals that match molecular beams, one of them RPBE), the mean absolute error was 0.41 eV (46% of the mean size) in rev-vdW-DF2, 0.50 (55%) in r²SCAN+rVV10, 0.35 (39%) in optB88-vdW and 0.16 (18%) in RPBE. On average rev-vdW-DF2 put the 7 from the gas 0.56 eV (77%) too low, the 5 splittings on the surface 0.29 eV (31%) too low and the 3 recombinations 0.28 eV (22%) too high. In rev-vdW-DF2, 29 differences between them of over 0.2 eV (0.87 on average) were 58% off, and 86% had the right sign. So rev-vdW-DF2 missed our pass mark (0.2 eV and 25%, with differences under 50% off and 85% right in sign). RPBE met it. Trends between faces are barely tested. No measured case had a halogen, a precursor or a large ligand, or was on Mo or a silicide.", "A random 162 steps were searched again on PET-MAD alone, about three times as hard and from another seed. In rev-vdW-DF2 its top was over 0.1 eV lower (about 14% of a typical barrier) in 24, and that much higher in 11. Only 10 of the lower ones were converged saddles that lead to the products, and those were at most 0.5 eV lower.", "As a test of the program alone, VASP made r²SCAN+rVV10 single points on the same structures for 1099 steps of smaller fragments without spin. Its barriers differed from our DFT code's by a mean 0.004 eV (0.6% of their mean size), and by at most 0.03."], "outcome": "The top is a saddle that was converged on DFT's forces, with a negative curvature along its mode. DFT relaxations from its two sides gave the structures before and after it. Those could stop at 0.05 eV/Å, so either may be a shelf and no true minimum.", "top_above_the_reactants_eV": {"rev-vdW-DF2": 0.21, "r²SCAN+rVV10": 0.21, "optB88-vdW": 0.25, "RPBE": 0.25, "range": "0.04 eV, 17% of their mean size (0.04 eV without RPBE)"}, "reaction_energy_eV": {"rev-vdW-DF2": -0.31, "r²SCAN+rVV10": -0.4, "optB88-vdW": -0.27, "RPBE": -0.25, "range": "0.15 eV, 49% of their mean size (0.13 eV without RPBE)", "signs": "agree"}, "rates": {"about": "By transition-state theory, at kT/h over the highest in free energy of the top and the two sides, with no tunnelling, diffusion or count of equivalent paths. Where two fragments meet, a constant is per site, and is to be multiplied by both coverages. The adsorbate's atoms vibrate harmonically on a rigid slab, with imaginary modes and those under 50 cm⁻¹ raised to that, which understates the entropy of what is loosely bound.", "°C": [200, 300, 400], "forward": {"rev-vdW-DF2_zero_point_change_to_the_top_eV": -0.12, "rev-vdW-DF2_prefactor_over_the_top_at_300_°C_per_s": "6.1e+12", "log10_rate_constant_per_s": {"rev-vdW-DF2": [11.8, 12.0, 12.2], "r²SCAN+rVV10": [11.8, 12.0, 12.2], "optB88-vdW": [11.4, 11.7, 11.9], "RPBE": [11.3, 11.6, 11.8], "range": [0.5, 0.4, 0.4], "range_without_RPBE": [0.4, 0.3, 0.3]}}, "backward": {"rev-vdW-DF2_zero_point_change_to_the_top_eV": 0.0, "rev-vdW-DF2_prefactor_over_the_top_at_300_°C_per_s": "1.0e+13", "log10_rate_constant_per_s": {"rev-vdW-DF2": [7.5, 8.5, 9.2], "r²SCAN+rVV10": [6.5, 7.6, 8.5], "optB88-vdW": [7.5, 8.5, 9.2], "RPBE": [7.7, 8.6, 9.3], "range": [1.2, 1.0, 0.8], "range_without_RPBE": [1.0, 0.9, 0.7]}}}, "in_rev-vdW-DF2": {"apart": {"C2H5*": "C to 1 Al and 2 Ru; H to 1 Ru (×2); C to 1 Ru", "CH3CH*": "C to 1 Al and 2 Ru; C to 1 Ru; H to 1 Ru", "H*": "H to 2 Ru"}, "along_the_path": {"before": {"eV_against_the_top_on_the_structures_mesh": -0.22, "parting_C1–H2_Å": 1.17, "bonded": "C to 1 Al and 2 Ru; H to 1 Ru (×2); C to 1 Ru"}, "top": {"eV_against_the_top_on_the_structures_mesh": 0.0, "parting_C1–H2_Å": 1.57, "bonded": "C to 1 Al and 2 Ru; H to 1 Ru (×2); C to 1 Ru"}, "after": {"eV_against_the_top_on_the_structures_mesh": -0.57, "parting_C1–H2_Å": 2.89, "bonded": "C to 1 Al and 2 Ru; H to 2 Ru; C to 1 Ru; H to 1 Ru"}}, "at_the_top": {"bonds_to_the_slab_Å": {"C1–Ru(s)": [2.12, 2.18], "C1–Al(s)": [2.28], "H2–Ru(s)": [1.68], "C4–Ru(s)": [2.38], "H5–Ru(s)": [1.86]}, "own_bonds_Å": {"C1–H3": 1.11, "C1–C4": 1.5, "C4–H5": 1.2, "C4–H6": 1.1, "C4–H7": 1.1}, "bader_charge_e": -0.51, "bader_charges_e": {"C1": -0.48, "H2": -0.06, "H3": -0.0, "C4": -0.03, "H5": -0.02, "H6": 0.05, "H7": 0.04}, "work_function_eV": {"clean": 4.91, "with_it": 4.37}, "d_band_centre_of_the_bonded_atoms_when_clean_eV": -0.83, "largest_move_of_a_slab_atom_Å": 0.21, "wavenumbers_cm-1": "786i 126 206 295 324 362 466 518 904 957 1035 1050 1200 1263 1403 1564 1791 1968 2809 2958 3025", "structure_Å": "C1 0.00 0.00 1.58; H2 -1.21 -0.98 1.76; H3 0.76 -0.66 2.04; C4 -0.17 1.21 2.44; H5 0.06 2.25 1.88; H6 -1.19 1.38 2.79; H7 0.55 1.26 3.27; Al(s) 1.34 -0.82 -0.08; Ru(s) 0.41 1.61 0.17; Ru(s) -1.35 -0.71 0.11"}}, "run_times": ["a search for a fragment's poses with the learned potential PET-MAD (71 atoms): 154 s on 16 vCPUs (AMD EPYC).", "a search for a step's saddles with the learned potential PET-MAD (71 atoms): 539 s on 16 vCPUs (Intel Xeon).", "rev-vdW-DF2 search for a saddle and its ends in our DFT code, with the learned potential PET-MAD choosing the steps (71 atoms): 490 s on 16 vCPUs (Intel Xeon).", "rev-vdW-DF2 relaxation of a slab in our DFT code (64 atoms): 22 s on 16 vCPUs (AMD EPYC).", "rev-vdW-DF2 single point on a slab in our DFT code, with a search for lower electronic states, 3 runs (64 to 71 atoms): 40 to 566 s each on 16 vCPUs (AMD EPYC, Intel Xeon).", "r²SCAN+rVV10 single point on a slab in our DFT code, with a search for lower electronic states, 2 runs (64 to 71 atoms): 60 to 115 s each on 16 vCPUs (AMD EPYC).", "optB88-vdW single point on a slab in our DFT code, with a search for lower electronic states, 2 runs (64 to 71 atoms): 39 to 61 s each on 16 vCPUs (AMD EPYC, Intel Xeon).", "RPBE single point on a slab in our DFT code, with a search for lower electronic states, 2 runs (64 to 71 atoms): 22 to 72 s each on 16 vCPUs (Intel Xeon).", "searches for saddles and their ends with a learned potential, and not DFT (71 atoms): 19 s on one shared H100.", "rev-vdW-DF2 force constants of an adsorbate by finite differences in our DFT code, 2 runs (71 atoms): 250 to 706 s each on 16 vCPUs (Intel Xeon)."]}